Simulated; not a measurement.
{"formula": "Ba3ZnRu2O9", "space_group": "P6_3/mmc", "property": "orbital make-up of the electronic states", "method": {"name": "r²SCAN, with Löwdin's projections of the states", "program": "our DFT code", "known_error": "In our tests on 61 crystals, our DFT code and VASP agreed within 0.05 eV on a centre and 1 point on a share nine times in ten, but another choice of orbitals often changes a share by 10 to 60% of itself, and typically moves a centre by 0.1 eV, or by 0.3 for an early metal's d and 0.7 for a metal's p."}, "notes": ["Our DFT code projects the states on free atoms' orbitals, made orthogonal by Löwdin's method, and our own script averages over energy, so counts and shares are approximate.", "A shell's centre is the mean energy of the middle 80% of its filled states, over all its element's atoms, and its marks are the means around their 10% and 90% points. Its count includes its share of the bonds, so a formally empty shell has one too.", "What a shell has below the lowest energy that is counted, as in the 2s bands of N, O and F, is left out, so its count can be short.", "In our tests against measurement (in arXiv:1505.05245 and arXiv:2007.11150), r²SCAN put the d states of Zn and Cd 1.6 to 3.2 eV too high.", "Energies are from the valence-band top, and states are counted down to −12 eV, or −17 for Ba 5p and Zn 3d. A shell may have gaps between its marks, so its centre is a mean and needn't be a level. Weight in a distant band can pull a mark far out, and the centre too.", "The shares of the highest filled and the lowest empty state are means over any states that are degenerate with them. Those within 0.3 eV can differ, since a flatter band nearby can outweigh that state.", "The rest of the states lies in shells that aren't named, such as most elements' outer s, or in no orbital, as between the atoms. Most metals' empty p shells aren't projected on, so their neighbours' counts and shares take in part of that weight.", "The empty d shell of Ba is projected on for the shares, and not for the counts.", "The d shell of Ba is wide enough to take in part of the neighbours' states, so its weight in the filled states can be too high.", "These states are calculated without spin–orbit coupling, which would split Ba 5p.", "The remaining notes are on the crystal's structure and ground state.", "r²SCAN can choose the wrong magnetic order, or give one to a crystal that really has none."], "caution": "The crystal's structure or ground state is in some doubt; see the notes after the results.", "values": {"filled_shells": {"Ba 5p": {"electrons_per_atom": 5.9, "centre_eV": -11.15, "lower_mark_eV": -11.4, "upper_mark_eV": -10.0}, "Zn 3d": {"electrons_per_atom": 9.9, "centre_eV": -5.08, "lower_mark_eV": -6.2, "upper_mark_eV": -2.8}, "Ru 4d": {"electrons_per_atom": 5.6, "centre_eV": -4.08, "lower_mark_eV": -6.2, "upper_mark_eV": -0.2}, "O 2p": {"electrons_per_atom": 5.1, "centre_eV": -2.8, "lower_mark_eV": -5.8, "upper_mark_eV": -0.8}}, "shares_within_0.3_eV_of_the_valence_band_top_percent": {"O 2p": 54, "Ru 4d": 40, "Ba 5d": 3, "Zn 3d": 1, "the rest": 3}, "shares_within_0.3_eV_of_the_conduction_band_bottom_percent": {"Ru 4d": 60, "O 2p": 33, "Ba 5d": 4, "the rest": 3}, "shares_of_the_highest_filled_state_percent": {"O 2p": 57, "Ru 4d": 39, "Ba 5d": 2, "the rest": 2}, "shares_of_the_lowest_empty_state_percent": {"Ru 4d": 64, "O 2p": 27, "Ba 5d": 6, "the rest": 3}}, "structure": {"cell": {"a": 5.779, "c": 14.187}, "sites": [["Ba", "2b", 0, 0, 0.25], ["Ba", "4f", "1/3", "2/3", 0.0898], ["Zn", "2a", 0, 0, 0], ["Ru", "4f", "1/3", "2/3", 0.654], ["O", "6h", 0.5164, 0.0328, 0.25], ["O", "12k", 0.1716, 0.3432, 0.5838]], "relaxed_in": "r²SCAN", "starting_structure": "a calculated one from the Materials Project"}, "ground_state": {"method": "r²SCAN", "program": "our DFT code", "energy_above_hull_meV_per_atom": 0, "magnetic_order": "antiferromagnetic"}, "notes_on_the_results": {"notes": ["The highest energy at which Ba 5p holds most of the states is −10.82 eV, and the next band begins 4.20 eV above that.", "The remaining notes are on the crystal's structure and ground state.", "Against the structure on which the magnetic orders were first compared, the lowest one's relaxation strains the crystal by up to 1.9% and shifts atoms by up to 0.11 Å.", "Without a U, the gap in r²SCAN of a compound with moments on an open d shell can be several times too narrow.", "The ground state leaves out spin–orbit coupling, which is strong on Ru, and can change or remove the moments, and with them the order and any gap."]}, "run_times": {"this_property": ["Our DFT code, r²SCAN single point with density of states, 2 runs (30 atoms, 75 k-points, 484-point k-mesh for the density of states, spin-polarised): 1.7 to 1.9 min each on 16 vCPUs (AMD EPYC).", "Of these, the runs added for the analysis of the shells (methods run: r²SCAN) used 28 vCPU-minutes.", "Of these, the runs added for the analysis of the band edges (methods run: r²SCAN) used 30 vCPU-minutes.", "A calculation may also rest on runs that weren't added for it."]}}